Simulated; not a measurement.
{"formula": "Ga0.875Fe0.125As", "space_group": "F-43m", "property": "random alloy", "of": {"alloy": "Ga1-xFexAs", "x": 0.125}, "method": {"name": "r²SCAN on a special quasirandom cell of 64 atoms, at 0 K and without the entropy of mixing; the gap is HSE06's without spin–orbit coupling, from that cell's highest filled level to its lowest empty one", "program": "The DFT code, and icet 4.0 for the arrangement", "known_error": "In our tests on 44 magnetic insulators of 3d metals, HSE06 missed the measured gap, mostly an edge of absorption, by 0.7 eV on average, and was usually too wide."}, "notes": ["The gap is that of one small arrangement, whose outermost levels may lie on a few atoms, so it can differ in a larger cell.", "The cell's spins were started in the antiferromagnetic order that was found for FeAs. No other start was tried, so a lower state may exist, and a real alloy's spins may be disordered. The mixing energy is taken from each end member's own lowest state, which for GaAs has no moments.", "Without a U, r²SCAN's gap in a compound with moments on an open d shell can be several times too narrow, or missing.", "HSE06 can hold up the moments of an open d shell, and open a false gap in a compound that is really a metal, or make a real gap far too wide.", "r²SCAN can choose the wrong magnetic order for an end member, or give one to a crystal that really has none.", "The cell holds only 4 Fe atoms, so it is a rough stand-in for a random alloy.", "The distances are means over each shared site's 4 nearest atoms.", "r²SCAN puts the magnetic metals Cr, Fe and Co too low in energy beside many of their compounds, so one that has been made can seem unstable, most of all where that element is among its competing phases. In our tests, the formation energies of CoSb, Co₂P, Zr₂Co, HfCo₂, FeGe, FeSi and Cr₃Si lay about 0.1 to 0.2 eV per atom above measured ones, but those of Pt's alloys with Cr or Fe (CrPt₃, FePt, FePt₃ and Fe₃Pt) lay about as far below."], "caution": "Some of these results are doubtful; see the notes after them.", "structure": {"cell": {"a": 5.661}, "sites": [[{"Ga": 0.875, "Fe": 0.125}, "4a", 0, 0, 0], ["As", "4c", 0.25, 0.25, 0.25]], "relaxed_in": "r²SCAN", "starting_structure": "one between the relaxed GaAs and FeAs, both begun in the structure of GaAs, which is a measured one from the Crystallography Open Database"}, "values": {"band_gap_eV": 0.11, "mixing_energy_meV_per_atom": 14.3, "interaction_parameter_eV_per_shared_site": 0.262, "formation_energy_eV_per_atom": -0.356, "net_spin_moment_μB_per_atom": 0.0, "mean_sizes_of_spin_moments_in_atomic_spheres_μB": {"Fe": 3.44}, "density_g_per_cm3": 5.23, "volume_Å3_per_atom": 22.68, "volume_above_vegards_law_percent": 0.6, "mean_nearest_neighbour_distances_Å": {"Ga–As": 2.46, "Fe–As": 2.43}}, "ground_state": {"method": "r²SCAN", "program": "dft", "energy_above_hull_meV_per_atom": 54}, "notes_on_the_results": {"notes": ["HSE06's gap comes out narrower than the semilocal one, so one of them is wrong.", "By a learned potential, FeAs would distort in this structure and gain 301 meV per atom. Its energy and volume leave that out, while the alloy's cell was free to distort, so the mixing energy may be too low, and the departure from Vegard's law may be the distortion's.", "Among measured and predicted phases the hull is of GaAs (F-43m) and FeAs (Pnma), and lies 40 meV per atom below the end members in this structure, from which the mixing energy is taken.", "The structure is the supercell's average, in GaAs's symmetry, and the atoms lie up to 0.05 Å from its sites. A learned potential took the relaxation's first steps, and DFT finished it.", "The formation energy is relative to α-Ga, ferromagnetic bcc Fe and black As (not its usual form)."]}, "run_times": {"this_property": ["r²SCAN single point, 2 runs (2 atoms): 4 s (9×9×9 k-mesh) and 11 s (6×6×6 k-mesh, spin-polarised) on 4 vCPUs (Intel Xeon).", "r²SCAN relaxation (2 atoms, 7×7×7 k-mesh, 4 steps): 10 s on 4 vCPUs (Intel Xeon).", "r²SCAN single point with band energies, 2 runs (2 atoms, 8×8×8 k-mesh): 6 s (bands at 2 k-points) and 14 s (bands at 96 k-points) on 4 vCPUs (Intel Xeon).", "The learned potential PET-OMat, first guess at the structure, which DFT may not use (2 atoms): 9 s on 4 vCPUs (AMD EPYC).", "r²SCAN single point, 10 runs: from 6 s (2 atoms, 6×6×6 k-mesh, spin-polarised) to 31 s (8 atoms, 600 k-points, spin-polarised) on 4 vCPUs, summing to 2.5 min.", "r²SCAN single point (64 atoms, 72 k-points, spin-polarised): 4.9 min on 16 vCPUs (AMD EPYC).", "r²SCAN relaxation, 5 runs (spin-polarised): from 9 s (2 atoms, 9×9×9 k-mesh, 4 steps) to 19 s (2 atoms, 14×14×14 k-mesh, 5 steps) on 4 vCPUs, summing to 66 s.", "r²SCAN relaxation, 3 runs (spin-polarised): from 28 s (4 atoms, 2,592 k-points, 7 steps) to 8.6 min (64 atoms, 36 k-points, 5 steps) on 16 vCPUs (Intel Xeon), summing to 9.5 min.", "r²SCAN single point with band energies, 6 runs (spin-polarised): from 12 s (8 atoms, 600 k-points, bands at 16 k-points) to 40 min (64 atoms, 72 k-points, bands at 101 k-points) on 16 vCPUs (Intel Xeon), summing to 81 min.", "The learned potential PET-OMat, relaxations of the shaken end members, with the choice of their supercell (64 atoms): 64 s on 4 vCPUs (Intel Xeon).", "icet and the learned potential PET-OMat, search for a special quasirandom structure, and its relaxation to start DFT from (64 atoms): 13 s on 4 vCPUs (Intel Xeon).", "HSE06 single point with band energies (64 atoms, 4 k-points, bands at 1 k-point, spin-polarised): 7.4 min on 32 vCPUs (Intel Xeon).", "HSE06 single point (64 atoms, 4 k-points, spin-polarised): 7.4 min on 32 vCPUs (Intel Xeon).", "Together these used 34 vCPU-hours.", "Its runs, timed or not, include those on its pure end members."]}}